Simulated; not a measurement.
{"material": "amorphous SiO₂/largely crystalline HfO₂ with an oxide layer of 50% P and 50% U", "family": "dipole layers between amorphous silica and largely crystalline hafnia", "design": {"dopant": "U", "codopant": "P", "share": 50}, "added_cations_1e14_per_cm2": {"P": 3.63, "U": 3.63}, "method": "Learned potentials made this structure. NEP89 quenched the two films, and PET-MAD relaxed them, and then, with every mass set to 25 u, melted the middle of the stack at 5000 K, held it at 3200 K for 4.5 ps, cooled it to 1400 K in 9 ps and then to 100 K, and relaxed it. r²SCAN at 500 eV (PAW, Γ point, dipole correction) then relaxed it for up to 12 steps, towards 0.12 eV/Å. Atoms tagged 0 stayed where the potentials put them, and those tagged 2 moved as one body. The undoped stacks' and crystalline oxides' values were calculated beforehand in the DFT code, with the same PAW files. A threshold shift is the vacuum step of a blank, which is the same stack with a layer of HfO₂, less this stack's. In trials with P alone, no chain of bonds joined the silica to the hafnia in 3 of 16 cells. The shift of such a cell is that of two separate faces with the oxide between them, and not of a bonded gate stack.", "check_against_measurements": "This method missed its check: for six elements, differences between mean shifts were 0.32 V off, where 0.25 was allowed and predicting no change gives 0.44. That supports a large change's direction, and not its size. The other quantities are unchecked. No measured shift was compared for P. No measured shift was compared for U.", "limits": "There is no silicon channel, gate metal or fixed charge, and the layer was put at the interface by hand. The potentials have no explicit long-range electrostatics. PET-MAD's energies favour large dipoles more than r²SCAN's do, so it probably exaggerates differences between layers. The slab's free faces can set its gap. The melt's height is fixed by an assumed volume for each oxide, which the added thickness mostly repeats.", "note": "This is one small glass. Its step scatters from glass to glass by 0.6 to 1.2 V, depending on the layer, so only the mean of many is a prediction. A state's shares are as the DFT code divides it among the atoms, and another division would give other shares.", "zero_of_the_shifts": "The blank only adds HfO₂ to HfO₂, which should shift nothing, yet its vacuum step lies 0.26 ± 0.05 V from that of the stack with no layer, for an unknown cause. So the zero of these shifts is unsure by about that much, and those from the blank were mostly more negative than the measured ones.", "threshold_shift_of_all_cells_V": {"mean": -0.467, "standard_error": 0.073, "cells": 119, "mean_from_the_stack_with_no_layer": -0.19}, "r2SCAN": {"vacuum_step_hafnia_less_silica_eV": -0.111, "slab_gap_eV": 0.634, "highest_filled_state_shares": {"O": 0.95, "Si": 0.0, "Hf": 0.05, "U": 0.0, "P": 0.0}, "lowest_empty_state_shares": {"O": 0.14, "Si": 0.0, "Hf": 0.0, "U": 0.86, "P": 0.0}, "threshold_shift_V": -1.178, "largest_force_left_eV_per_angstrom": 0.078, "dopants": {"P": {"effective_coordination_number": 3.9, "oxygen_bond_angstrom": 1.535, "share_of_its_oxygens_on_Si": 0.21, "share_of_its_oxygens_on_Hf": 0.57}, "U": {"effective_coordination_number": 3.76, "oxygen_bond_angstrom": 1.954, "share_of_its_oxygens_on_Si": 0.33, "share_of_its_oxygens_on_Hf": 0.27}}, "Si_O_Si_bridges": 42, "oxygens_on_one_Si": 13, "O_O_bonds": 0}, "structure_from_the_learned_potentials": {"cell_angstrom": [10.5, 10.5, 30.0], "elements": "O O O Si O Si Si Si Si O O O Si O O Si O O Si O Si O O Si O Si O Si O Si O O O O O Si O O Si O Si O O O O O O Si O O O O O O O Si O Si Si Si Si O Si O O O O O Si O O O O Hf O Hf Hf O O O O O O O O O Hf Hf O O O Hf O Hf O O O O Hf O Hf O O O Hf O Hf Hf O O O O Hf Hf Hf O Hf Hf O Hf O O O Hf Hf Hf O O O Hf O Hf O O O O O O O O Hf O O O O O O O O O O O U O O O O O O O O P O O P U O U U P P O O O", "tags": "101001111001011111000011000010001111110101010010000100011110101101010100221221221222211121211122222122112111212212211112111122121221112121111222111111111111111111111111111111", "positions_angstrom": [[3.806, 7.768, 10.118], [8.64, 5.703, 7.351], [2.589, 9.941, 8.913], [5.654, 4.928, 6.542], [6.681, 10.021, 8.651], [6.193, 1.05, 8.918], [2.614, 8.438, 19.838], [2.557, 6.046, 13.564], [1.629, 4.804, 9.091], [6.353, 4.644, 7.988], [8.553, 8.902, 7.233], [0.326, 10.12, 11.695], [1.719, 0.686, 8.332], [5.935, 3.645, 16.776], [7.549, 6.268, 11.821], [10.427, 9.013, 10.635], [2.9, 5.348, 9.937], [9.469, 2.316, 11.01], [2.967, 1.622, 5.763], [2.766, 3.223, 5.452], [8.082, 9.222, 8.73], [2.188, 3.916, 7.821], [7.604, 7.944, 9.696], [0.606, 2.44, 10.807], [8.873, 7.211, 5.204], [7.969, 4.474, 8.198], [9.904, 9.843, 5.192], [2.728, 4.519, 6.406], [1.334, 2.09, 12.202], [0.227, 0.651, 5.733], [0.451, 7.987, 6.574], [4.494, 1.259, 5.27], [2.288, 4.426, 13.506], [9.404, 9.738, 9.538], [8.094, 4.816, 9.751], [2.596, 8.367, 9.195], [1.177, 1.51, 9.592], [7.089, 1.194, 11.863], [8.563, 2.838, 5.81], [7.088, 3.644, 11.652], [8.208, 5.837, 5.78], [7.348, 2.043, 9.495], [2.876, 1.287, 7.357], [3.574, 6.366, 12.329], [8.455, 3.114, 7.424], [5.592, 3.574, 5.676], [5.759, 7.163, 16.333], [9.53, 8.482, 6.02], [0.432, 0.506, 7.349], [6.58, 5.996, 5.733], [1.726, 0.815, 5.071], [1.156, 8.198, 9.957], [4.114, 5.325, 6.667], [0.811, 6.047, 8.36], [7.326, 1.817, 5.395], [7.99, 7.696, 11.256], [5.103, 0.92, 10.139], [3.952, 6.254, 10.75], [5.469, 1.06, 11.72], [1.43, 6.865, 7.108], [7.876, 2.344, 11.02], [1.761, 5.754, 5.957], [6.95, 5.072, 10.921], [0.76, 3.948, 10.141], [8.563, 4.352, 5.125], [3.961, 8.943, 15.834], [5.712, 1.647, 7.509], [4.805, 4.371, 14.464], [5.797, 2.002, 5.938], [9.56, 7.889, 11.432], [2.737, 7.598, 7.738], [9.898, 2.016, 5.429], [8.216, 2.997, 23.116], [9.69, 9.996, 24.5], [1.456, 2.471, 18.771], [9.692, 2.996, 24.5], [1.853, 8.246, 23.397], [6.722, 8.222, 21.261], [0.486, 4.744, 24.868], [2.966, 6.496, 23.113], [8.898, 4.876, 17.68], [5.687, 6.498, 22.919], [8.545, 1.247, 24.929], [3.294, 4.746, 24.927], [8.214, 6.499, 23.116], [1.437, 8.269, 21.274], [7.974, 1.078, 19.524], [5.347, 10.034, 20.896], [0.485, 8.247, 24.871], [5.768, 8.425, 14.251], [5.686, 9.996, 22.919], [0.402, 10.242, 20.798], [6.913, 4.925, 21.321], [5.418, 6.376, 20.82], [0.439, 2.995, 22.912], [5.734, 1.246, 24.876], [2.968, 2.996, 23.112], [8.545, 8.248, 24.929], [4.44, 2.995, 24.503], [1.725, 4.702, 21.268], [7.103, 1.248, 23.404], [3.293, 1.247, 24.926], [5.304, 10.222, 12.694], [9.76, 4.392, 20.595], [7.105, 4.747, 23.402], [4.401, 1.25, 20.993], [7.879, 8.263, 19.394], [0.712, 7.807, 15.227], [0.437, 9.995, 22.913], [6.682, 6.49, 19.242], [0.437, 6.497, 22.914], [8.546, 4.749, 24.928], [0.667, 6.242, 20.484], [7.101, 8.248, 23.406], [1.855, 4.745, 23.397], [4.072, 8.353, 20.7], [8.544, 10.244, 16.263], [5.497, 2.925, 20.784], [4.086, 5.616, 17.918], [4.437, 9.996, 24.503], [4.504, 4.634, 20.609], [6.932, 1.15, 21.279], [3.355, 3.132, 16.262], [8.147, 4.931, 19.627], [1.854, 1.247, 23.396], [9.69, 6.497, 24.5], [9.051, 9.716, 20.169], [5.734, 4.746, 24.873], [9.753, 9.079, 14.911], [4.438, 6.495, 24.503], [5.689, 2.996, 22.918], [1.341, 2.053, 16.899], [0.692, 5.218, 18.568], [1.663, 9.571, 14.038], [3.292, 8.246, 24.925], [9.481, 1.463, 13.745], [0.485, 1.247, 24.868], [9.253, 6.853, 19.938], [7.254, 3.055, 19.566], [9.805, 1.549, 20.19], [0.774, 2.993, 20.572], [2.965, 9.997, 23.113], [8.214, 9.997, 23.116], [5.733, 8.246, 24.878], [1.74, 9.779, 19.429], [5.027, 2.014, 18.702], [5.081, 1.491, 15.047], [8.559, 8.849, 17.574], [4.482, 2.164, 12.337], [6.218, 9.692, 16.441], [0.023, 6.288, 16.351], [3.13, 6.359, 15.07], [3.365, 2.784, 14.007], [1.582, 1.287, 21.359], [10.311, 0.802, 16.457], [1.173, 6.866, 13.54], [6.554, 9.981, 19.302], [1.696, 8.777, 16.721], [7.589, 1.175, 17.426], [3.02, 0.445, 17.007], [5.431, 5.558, 10.586], [10.384, 5.055, 17.299], [1.88, 1.692, 14.795], [7.421, 10.294, 14.259], [3.021, 9.412, 17.075], [4.537, 5.134, 16.27], [0.403, 3.82, 16.514], [0.38, 0.364, 13.699], [5.308, 1.689, 16.918], [6.513, 9.515, 13.379], [5.483, 8.534, 15.831], [3.687, 8.842, 18.308], [7.216, 8.767, 12.244], [2.151, 6.985, 19.358]]}, "structure_after_r2SCAN": {"cell_angstrom": [10.5, 10.5, 30.0], "elements": "O O O Si O Si Si Si Si O O O Si O O Si O O Si O Si O O Si O Si O Si O Si O O O O O Si O O Si O Si O O O O O O Si O O O O O O O Si O Si Si Si Si O Si O O O O O Si O O O O Hf O Hf Hf O O O O O O O O O Hf Hf O O O Hf O Hf O O O O Hf O Hf O O O Hf O Hf Hf O O O O Hf Hf Hf O Hf Hf O Hf O O O Hf Hf Hf O O O Hf O Hf O O O O O O O O Hf O O O O O O O O O O O U O O O O O O O O P O O P U O U U P P O O O", "tags": "101001111001011111000011000010001111110101010010000100011110101101010100221221221222211121211122222122112111212212211112111122121221112121111222111111111111111111111111111111", "positions_angstrom": [[3.766, 7.755, 10.132], [8.64, 5.703, 7.351], [2.562, 9.941, 8.937], [5.654, 4.928, 6.542], [6.681, 10.021, 8.651], [6.208, 1.053, 8.906], [2.365, 8.34, 19.649], [2.229, 6.024, 13.403], [1.63, 4.81, 9.074], [6.353, 4.644, 7.988], [8.553, 8.902, 7.233], [0.444, 10.215, 11.582], [1.719, 0.686, 8.332], [5.616, 3.666, 16.478], [7.637, 6.26, 11.807], [10.427, 9.077, 10.605], [2.932, 5.304, 9.899], [9.481, 2.319, 11.039], [2.967, 1.622, 5.763], [2.766, 3.223, 5.452], [8.082, 9.222, 8.73], [2.188, 3.916, 7.821], [7.655, 7.904, 9.648], [0.594, 2.481, 10.748], [8.873, 7.211, 5.204], [7.969, 4.474, 8.198], [9.904, 9.843, 5.192], [2.728, 4.519, 6.406], [1.494, 2.209, 12.081], [0.227, 0.651, 5.733], [0.451, 7.987, 6.574], [4.494, 1.259, 5.27], [1.866, 4.427, 13.377], [9.388, 9.786, 9.525], [8.084, 4.812, 9.75], [2.566, 8.359, 9.197], [1.169, 1.555, 9.552], [7.038, 1.2, 11.853], [8.563, 2.838, 5.81], [7.1, 3.647, 11.656], [8.208, 5.837, 5.78], [7.375, 2.027, 9.5], [2.876, 1.287, 7.357], [3.386, 6.315, 12.294], [8.455, 3.114, 7.424], [5.592, 3.574, 5.676], [5.434, 7.0, 16.096], [9.53, 8.482, 6.02], [0.432, 0.506, 7.349], [6.58, 5.996, 5.733], [1.726, 0.815, 5.071], [1.103, 8.181, 9.924], [4.114, 5.325, 6.667], [0.811, 6.047, 8.36], [7.326, 1.817, 5.395], [7.982, 7.708, 11.226], [5.083, 0.95, 10.083], [3.917, 6.243, 10.757], [5.42, 1.082, 11.664], [1.43, 6.865, 7.108], [7.876, 2.336, 11.033], [1.761, 5.754, 5.957], [6.963, 5.082, 10.939], [0.716, 3.99, 10.114], [8.563, 4.352, 5.125], [3.73, 8.862, 15.631], [5.712, 1.647, 7.509], [4.348, 4.284, 14.12], [5.797, 2.002, 5.938], [9.508, 8.072, 11.501], [2.737, 7.598, 7.738], [9.898, 2.016, 5.429], [7.976, 2.919, 22.897], [9.45, 9.918, 24.282], [1.29, 2.384, 18.579], [9.451, 2.918, 24.282], [1.612, 8.168, 23.179], [6.48, 8.15, 21.036], [0.245, 4.666, 24.65], [2.725, 6.418, 22.894], [8.641, 4.706, 17.478], [5.446, 6.42, 22.7], [8.304, 1.17, 24.71], [3.053, 4.668, 24.708], [7.974, 6.422, 22.898], [1.197, 8.19, 21.048], [7.738, 1.006, 19.338], [5.104, 9.963, 20.682], [0.245, 8.169, 24.653], [5.555, 8.33, 14.06], [5.445, 9.919, 22.701], [0.173, 10.162, 20.584], [6.665, 4.843, 21.1], [5.173, 6.299, 20.613], [0.199, 2.918, 22.694], [5.493, 1.168, 24.657], [2.727, 2.919, 22.894], [8.305, 8.171, 24.711], [4.199, 2.917, 24.284], [1.49, 4.623, 21.04], [6.862, 1.17, 23.186], [3.052, 1.169, 24.707], [5.17, 10.22, 12.574], [9.509, 4.32, 20.41], [6.864, 4.669, 23.184], [4.177, 1.184, 20.704], [7.642, 8.192, 19.24], [0.54, 7.609, 15.129], [0.196, 9.917, 22.695], [6.441, 6.424, 19.034], [0.197, 6.419, 22.695], [8.306, 4.671, 24.71], [0.421, 6.161, 20.292], [6.86, 8.17, 23.187], [1.614, 4.667, 23.179], [3.825, 8.265, 20.501], [8.344, 10.144, 16.1], [5.272, 2.863, 20.58], [3.682, 5.469, 17.694], [4.196, 9.918, 24.285], [4.278, 4.561, 20.345], [6.699, 1.083, 21.065], [3.043, 3.065, 16.01], [7.904, 4.86, 19.435], [1.613, 1.169, 23.178], [9.45, 6.419, 24.282], [8.793, 9.648, 20.025], [5.494, 4.668, 24.654], [9.588, 8.934, 14.778], [4.197, 6.417, 24.284], [5.448, 2.918, 22.7], [1.182, 1.96, 16.75], [0.439, 5.073, 18.375], [1.53, 9.356, 13.981], [3.052, 8.168, 24.706], [9.382, 1.267, 13.58], [0.244, 1.169, 24.65], [9.014, 6.764, 19.708], [7.012, 2.971, 19.341], [9.594, 1.469, 19.889], [0.53, 2.92, 20.382], [2.724, 9.919, 22.895], [7.973, 9.92, 22.898], [5.492, 8.168, 24.66], [1.524, 9.694, 19.211], [4.796, 1.994, 18.409], [4.929, 1.44, 14.859], [8.386, 8.804, 17.423], [4.421, 2.192, 12.248], [6.012, 9.516, 16.275], [-0.233, 6.107, 16.16], [2.676, 6.348, 14.959], [2.99, 2.762, 13.673], [1.331, 1.208, 21.135], [10.167, 0.667, 16.199], [0.859, 6.844, 13.307], [6.311, 9.928, 19.078], [1.474, 8.685, 16.578], [7.333, 1.107, 17.176], [2.836, 0.348, 16.826], [5.428, 5.598, 10.677], [10.124, 4.88, 17.119], [1.732, 1.528, 14.579], [7.255, 10.173, 14.141], [2.811, 9.314, 16.903], [4.167, 5.038, 16.045], [0.142, 3.65, 16.328], [0.221, 0.108, 13.699], [5.134, 1.606, 16.679], [6.33, 9.434, 13.249], [5.231, 8.406, 15.646], [3.496, 8.725, 18.109], [7.016, 8.727, 12.082], [1.891, 6.902, 19.134]]}, "run_times": ["melt and quench of 2 cells with the learned potential PET-MAD, 64 runs (174 atoms): 2,369 to 5,615 s each on 4 vCPUs (AMD EPYC, Intel Xeon).", "r²SCAN relaxation, 128 runs (174 atoms): 483 to 8,116 s each on 16 vCPUs (AMD EPYC, Intel Xeon).", "HSE06 single point, 4 runs (174 atoms): 619 to 844 s each on 16 vCPUs (AMD EPYC)."]}